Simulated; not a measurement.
{"formula": "Cs2InPu3O12", "space_group": "R-3m", "property": "band gap", "method": {"name": "HSE06, without phonons or spin–orbit coupling", "program": "dft", "known_error": "We have no test on such magnets, and in our tests on four magnetic dioxides of actinides HSE06 missed the measured gap by 0.3 eV on average."}, "notes": ["HSE06 with spin–orbit coupling isn't set up here for magnets.", "Spin–orbit coupling, which is left out, splits a partly filled f shell, and may change this gap markedly.", "Coordinates of k are in the reciprocal axes of the conventional cell.", "The remaining notes are on the crystal's structure and ground state.", "A partly filled 5f shell has several states in r²SCAN, and a calculation can end in one that is up to 0.1 eV per atom above the lowest, with another gap and another ranking of the magnetic orders.", "r²SCAN puts the filled 5f levels of plutonium too high and the empty ones too low, so the real gap may be much wider than r²SCAN's, as it was by 1.5 to 2 eV in our tests of three dioxides.", "r²SCAN can choose the wrong magnetic order, or give one to a crystal that really has none."], "caution": "The crystal's structure or ground state is in some doubt; see the notes after the results.", "structure": {"cell": {"a": 7.909, "c": 18.114}, "sites": [["Cs", "6c", 0, 0, 0.3767], ["In", "3a", 0, 0, 0], ["Pu", "9d", 0.5, 0, 0.5], ["O", "18h", 0.1267, 0.8733, 0.1875], ["O", "18h", 0.1311, 0.8689, 0.9354]], "relaxed_in": "r²SCAN", "starting_structure": "a calculated one from the Alexandria database"}, "values": {"band_gap_eV": 2.07, "gap_type": "direct", "valence_top_at": "zone-boundary point k = (0, 0, 1.5)", "conduction_bottom_at": "zone-boundary point k = (0, 0, 1.5)", "least_direct_gap_eV": 2.07, "band_gap_with_spin_orbit_eV": null}, "ground_state": {"method": "r²SCAN", "program": "dft", "energy_above_hull_meV_per_atom": 54, "band_gap_eV": 0.75, "band_gap_with_spin_orbit_eV": 0.57, "magnetic_order": "ferromagnetic", "kind_of_order_is_decided_in_this_method": false}, "notes_on_the_results": {"notes": ["Both edges belong to the majority spin.", "The remaining notes are on the crystal's structure and ground state.", "The ground state's moments on plutonium are the spins alone, without the orbital moments that spin–orbit coupling brings. The real moments on plutonium, and their order, may be quite different, or they may vanish.", "The magnetic order is undecided, since an order that lay near or below parallel spins in rougher runs has no final run on this structure.", "A distortion to a lower symmetry strains the crystal by up to 0.6% and shifts atoms by up to 0.09 Å, which is averaged out in the structure that is given."]}, "run_times": {"this_property": ["HSE06 single point with band energies, 2 runs (18 atoms, 3×3×3 k-mesh, bands at 7 k-points, spin-polarised): 8.6 to 19 min each on 16 vCPUs (Intel Xeon).", "PBEsol+U single point, 2 runs (18 atoms, 2×2×2 k-mesh, spin-polarised): 23 to 35 s each on 4 vCPUs (Intel Xeon).", "PBEsol+U search for the lowest filling of the orbitals (18 atoms, 2×2×2 k-mesh, spin-polarised, light settings): 1.9 min on 4 vCPUs (Intel Xeon).", "Together these used 7.6 vCPU-hours."]}}